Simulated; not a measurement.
{"series": "Capture at the (-1/-2) level of defects on a site of P in zinc-blende InP", "what_changes": "the atom that is put in", "about": "These values are gathered from the members' own records, and the series may have further members that aren't given here. A pair of members is compared in the methods that have both. The methods disagree on it if two put it in opposite orders, each by more than any stated margin, and it's otherwise too close to tell if one is within that margin. Signs are counted likewise. A percentage is null where the mean size is within the margin. Agreement between methods doesn't show that they're right.", "quantities": [{"quantity": "the level above the valence band, in eV", "methods_and_checks": ["DFT, in supercells of 120 to 224 sites, with the screened hybrid HSE06, r²SCAN with 1/ε∞ of exact exchange (DD-r²SCAN), the middle-range hybrid HISS and plain r²SCAN. Each has its own band edges and its own curves, along the line between the two charges' minima. A small v is a vacancy. HSE06's levels passed their lab check, missing 55 measured ones, mostly in Si, Ge and GaN, by 0.13 eV on average (10% of the gap), while HISS's and r²SCAN's failed it. HSE06's differences within a host missed by 0.14 eV, nearly their own mean size, its only three in oxides were about 0.4 eV too shallow, and no gate oxide or silicon nitride was checked."], "members": [{"member": "Ga_P", "HSE06": 1.09, "DD-r²SCAN": 1.12, "HISS": 1.27, "r²SCAN": 0.87}, {"member": "In_P", "note": "It's outside the gap in r²SCAN.", "HSE06": 1.29, "DD-r²SCAN": 1.32, "HISS": 1.47, "r²SCAN": 1.07}], "agreement": {"margin": 0.03, "all methods": {"on_each_member's_sign": {"agree": 2, "disagree": 0}, "on_each_pair's_order": {"agree": 1, "disagree": 0}}, "DD-r²SCAN against HSE06": {"on_each_member's_sign": {"agree": 2, "disagree": 0}, "on_each_pair's_order": {"agree": 1, "disagree": 0}, "mean_difference": 0.03, "mean_absolute_difference_as_percent_of_the_mean_size": 2.5, "mean_absolute_difference_in_changes_between_members_as_percent_of_their_mean_size": 0.0}, "HISS against HSE06": {"on_each_member's_sign": {"agree": 2, "disagree": 0}, "on_each_pair's_order": {"agree": 1, "disagree": 0}, "mean_difference": 0.18, "mean_absolute_difference_as_percent_of_the_mean_size": 15.1, "mean_absolute_difference_in_changes_between_members_as_percent_of_their_mean_size": 0.0}, "r²SCAN against HSE06": {"on_each_member's_sign": {"agree": 2, "disagree": 0}, "on_each_pair's_order": {"agree": 1, "disagree": 0}, "mean_difference": -0.22, "mean_absolute_difference_as_percent_of_the_mean_size": 18.5, "mean_absolute_difference_in_changes_between_members_as_percent_of_their_mean_size": 0.0}}}, {"quantity": "the mean of the two charges' relaxation energies, in eV", "methods_and_checks": ["DFT, in supercells of 120 to 224 sites, with the screened hybrid HSE06, r²SCAN with 1/ε∞ of exact exchange (DD-r²SCAN), the middle-range hybrid HISS and plain r²SCAN. Each has its own band edges and its own curves, along the line between the two charges' minima. A small v is a vacancy. These missed their lab check: 20 in HSE06, mostly in GaN, were too large by 0.17 eV on average (53% of their mean), as an offset and not a factor, though changes within a host were good to 28%."], "members": [{"member": "Ga_P", "HSE06": 0.26, "DD-r²SCAN": 0.25, "HISS": 0.3, "r²SCAN": 0.21}, {"member": "In_P", "HSE06": 0.25, "DD-r²SCAN": 0.24, "HISS": 0.27, "r²SCAN": 0.21}], "agreement": {"margin": 0.03, "all methods": {"on_each_member's_sign": {"agree": 2, "disagree": 0}, "on_each_pair's_order": {"agree": 0, "disagree": 0, "too_close_to_tell": 1}}, "DD-r²SCAN against HSE06": {"on_each_member's_sign": {"agree": 2, "disagree": 0}, "on_each_pair's_order": {"agree": 0, "disagree": 0, "too_close_to_tell": 1}, "mean_difference": -0.01, "mean_absolute_difference_as_percent_of_the_mean_size": 3.9, "mean_absolute_difference_in_changes_between_members_as_percent_of_their_mean_size": null}, "HISS against HSE06": {"on_each_member's_sign": {"agree": 2, "disagree": 0}, "on_each_pair's_order": {"agree": 0, "disagree": 0, "too_close_to_tell": 1}, "mean_difference": 0.03, "mean_absolute_difference_as_percent_of_the_mean_size": 11.8, "mean_absolute_difference_in_changes_between_members_as_percent_of_their_mean_size": null}, "r²SCAN against HSE06": {"on_each_member's_sign": {"agree": 2, "disagree": 0}, "on_each_pair's_order": {"agree": 0, "disagree": 0, "too_close_to_tell": 1}, "mean_difference": -0.045, "mean_absolute_difference_as_percent_of_the_mean_size": 17.6, "mean_absolute_difference_in_changes_between_members_as_percent_of_their_mean_size": null}}}, {"quantity": "the classical barrier to capturing an electron, in eV, where the level is in the gap and the curves give one under 2.5", "methods_and_checks": ["DFT, in supercells of 120 to 224 sites, with the screened hybrid HSE06, r²SCAN with 1/ε∞ of exact exchange (DD-r²SCAN), the middle-range hybrid HISS and plain r²SCAN. Each has its own band edges and its own curves, along the line between the two charges' minima. A small v is a vacancy. These missed their lab check: half of 16 in HSE06 were 0.12 to 2.3 eV where the measured activation energy is under 0.09, so a high one doesn't show that the real capture is slow."], "members": [{"member": "Ga_P", "HSE06": 0.0, "DD-r²SCAN": 0.01, "HISS": 0.01, "r²SCAN": 0.0}, {"member": "In_P", "HSE06": 0.04, "DD-r²SCAN": 0.01, "HISS": 0.0}], "agreement": {"margin": 0.03, "all methods": {"on_each_member's_sign": {"agree": 0, "disagree": 0, "too_close_to_tell": 2}, "on_each_pair's_order": {"agree": 0, "disagree": 0, "too_close_to_tell": 1}}, "DD-r²SCAN against HSE06": {"on_each_member's_sign": {"agree": 0, "disagree": 0, "too_close_to_tell": 2}, "on_each_pair's_order": {"agree": 0, "disagree": 0, "too_close_to_tell": 1}, "mean_difference": -0.01, "mean_absolute_difference_as_percent_of_the_mean_size": null, "mean_absolute_difference_in_changes_between_members_as_percent_of_their_mean_size": 100.0}, "HISS against HSE06": {"on_each_member's_sign": {"agree": 0, "disagree": 0, "too_close_to_tell": 2}, "on_each_pair's_order": {"agree": 0, "disagree": 0, "too_close_to_tell": 1}, "mean_difference": -0.015, "mean_absolute_difference_as_percent_of_the_mean_size": null, "mean_absolute_difference_in_changes_between_members_as_percent_of_their_mean_size": 125.0}}}, {"quantity": "the classical barrier to capturing a hole, in eV, where the level is in the gap and the curves give one under 2.5", "methods_and_checks": ["DFT, in supercells of 120 to 224 sites, with the screened hybrid HSE06, r²SCAN with 1/ε∞ of exact exchange (DD-r²SCAN), the middle-range hybrid HISS and plain r²SCAN. Each has its own band edges and its own curves, along the line between the two charges' minima. A small v is a vacancy. These missed their lab check: half of 16 in HSE06 were 0.12 to 2.3 eV where the measured activation energy is under 0.09, so a high one doesn't show that the real capture is slow."], "members": [{"member": "Ga_P", "note": "HSE06's, DD-r²SCAN's, HISS's and r²SCAN's rest on an extended curve."}, {"member": "In_P", "note": "HSE06's, DD-r²SCAN's and HISS's rest on an extended curve."}]}]}